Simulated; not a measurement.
{"formula": "C12H12Br3N2Sb", "space_group": "P-1", "property": "surface energy and band edges", "of": {"face": "(-1 1 2)", "termination": "Br, with H at 0.83 Å, H at 1.29 Å, half a plane of C8H6Br2 at 1.82 Å, half a plane of C8Sb2N4H4 at 2.46 Å, half a plane of C8H6Br2 at 3.01 Å, H at 3.45 Å, Br at 3.62 Å, H at 3.86 Å, H at 4.45 Å, H at 4.59 Å and H at 4.92 Å beneath it as cut"}, "method": {"name": "r²SCAN+rVV10 on a slab", "program": "dft"}, "notes": ["The cut isn't flat, but goes round some atoms.", "The cut breaks only long contacts, 2.9 H–Br (2.87 to 2.94 Å) per nm², for the two new faces together.", "The slab is bare and stoichiometric. A learned potential (PET-OMat) chose its cut and starting positions, from which r²SCAN+rVV10 relaxed it, with its middle held.", "The values leave out spin–orbit coupling.", "The remaining notes are on the crystal's structure and ground state.", "The gap in r²SCAN+rVV10 is typically 20 to 30% too narrow, by our tests."], "caution": "Some of these results are doubtful; see the notes after them.", "structure": {"cell": {"a": 8.821, "b": 9.443, "c": 10.372, "alpha": 68.94, "beta": 70.04, "gamma": 79.62}, "sites": [["N", "2i", 0.1111, 0.1257, 0.2132], ["N", "2i", 0.2481, 0.243, 0.7341], ["H", "2i", 0.0328, 0.6894, 0.8691], ["H", "2i", 0.1014, 0.4294, 0.6594], ["H", "2i", 0.149, 0.5018, 0.1026], ["H", "2i", 0.2652, 0.9538, 0.2973], ["H", "2i", 0.2889, 0.6183, 0.6212], ["H", "2i", 0.2915, 0.491, 0.3693], ["H", "2i", 0.4062, 0.0694, 0.8105], ["H", "2i", 0.4134, 0.5498, 0.1039], ["H", "2i", 0.392, 0.7562, 0.2226], ["H", "2i", 0.4351, 0.3349, 0.3998], ["H", "2i", 0.4603, 0.1287, 0.2729], ["H", "2i", 0.4412, 0.6055, 0.8678], ["C", "2i", 0.0785, 0.2759, 0.1601], ["C", "2i", 0.18, 0.3809, 0.1444], ["C", "2i", 0.2148, 0.3932, 0.6847], ["C", "2i", 0.2463, 0.0758, 0.2515], ["C", "2i", 0.3213, 0.33, 0.1845], ["C", "2i", 0.3203, 0.4976, 0.663], ["C", "2i", 0.3536, 0.1737, 0.2382], ["C", "2i", 0.3865, 0.1919, 0.7673], ["C", "2i", 0.4149, 0.4475, 0.3253], ["C", "2i", 0.4342, 0.436, 0.1758], ["C", "2i", 0.4669, 0.4459, 0.693], ["C", "2i", 0.4977, 0.2891, 0.7485], ["Sb", "2i", 0.0655, 0.051, 0.7736], ["Br", "2i", 0.0252, 0.7514, 0.4424], ["Br", "2i", 0.203, 0.8176, 0.021], ["Br", "2i", 0.2965, 0.9269, 0.6016]], "relaxed_in": "r²SCAN+rVV10", "starting_structure": "a measured one from the Crystallography Open Database", "slab": {"atoms": 300, "thickness_A": 18.1, "surface_cell": {"a": 14.04, "b": 15.38, "gamma": 75.2}}}, "values": {"surface_energy_J_per_m2": null, "ionisation_energy_eV": null, "electron_affinity_eV": null}, "ground_state": {"method": "r²SCAN+rVV10", "program": "dft", "energy_above_hull_meV_per_atom": 186, "magnetic_order": "none"}, "notes_on_the_results": {"notes": ["More than 3.5 Å below the face, neighbouring atoms move 0.5 Å against each other as the slab relaxes, so it may no longer be a piece of this crystal. So its figures are unreliable, and none is given as a value."], "on_the_method": {"known_error": "None applies, since it gives no value."}}, "run_times": {"this_property": ["The learned potential PET-OMat, first guess at the structure, which DFT may not use (60 atoms): 27 s on 4 vCPUs (Intel Xeon).", "The learned potential PET-OMat, screening and relaxations of candidate slabs, 6 runs: from 10 s (at most 128 atoms) to 14 min (at most 200 atoms, 5 faces) on 16 vCPUs, summing to 44 min.", "r²SCAN+rVV10 relaxation in a fixed cell, 9 runs (4 k-points, cell with vacuum): from 41 s (120 atoms, 10 steps) to 7.1 min (300 atoms, 16 steps) on 16 vCPUs, summing to 31 min.", "r²SCAN+rVV10 single point, 15 runs: from 8 s (60 atoms, 20 k-points) to 4.1 min (300 atoms, 4 k-points, cell with vacuum) on 16 vCPUs, summing to 15 min.", "r²SCAN+rVV10 single point with band energies, 5 runs: from 7 s (60 atoms, 12 k-points, bands at 1 k-point) to 6.2 min (300 atoms, 4 k-points, bands at 14 k-points, cell with vacuum) on 16 vCPUs, summing to 14 min.", "HSE06 single point with band energies (60 atoms, 12 k-points, bands at 1 k-point): 36 s on 32 vCPUs (Intel Xeon).", "HSE06 single point, 3 runs (cell with vacuum): from 91 s (120 atoms, 4 k-points) to 11 min (180 atoms, 2 k-points) on 16 vCPUs, summing to 14 min.", "Together these used 32 vCPU-hours.", "These runs were for 5 cuts of its faces together."]}}